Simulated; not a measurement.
{"material": "amorphous Si₇₃Al₂₇ oxide", "family": "silicate glasses and oxynitrides", "design": {"base": "Si", "second": "Al", "second_percent": 27, "third": null, "third_percent": 0, "fourth": null, "fourth_percent": 0, "nitrogen": 0}, "nominal_atomic_percent": {"Al": 9.42, "O": 65.1, "Si": 25.48}, "method": "One cell of this glass, which learned potentials quenched from the melt and DFT then relaxed. One cell's values scatter about the glass's. Springs kept the hot anions from pairing. So fast a quench leaves more disorder than a real glass has, and the composition may really crystallise or unmix. VASP then calculated the cells in r²SCAN+rVV10 at one k-point, without spin. A cell counts as relaxed if no force is over 0.15 eV/Å. A learned potential proposes how the ions follow a strain or a field, and directions in which it slides are pinned. That can leave one cell's modulus a fifth too high. The moduli are Voigt's averages, an upper bound. Neighbours are counted within 1.32 times the cation's usual distance to its three nearest anions, and their means are over the cations. The mean bond length averages each kind of bond's median. The formation energy is from the elements' crystals and molecules, whose runs had their own cutoff and k-meshes, with no correction. The electrons' responses are plain r²SCAN's. The spectrum is of independent electrons on a finer mesh, with the empty bands raised by HSE06's shift. Tauc's line is fitted where α is 30,000 to 200,000 per cm, and no gap is given where it ends well below the cells' lowest transitions. The index is at 633 nm, from ε∞ in a finite field, with that spectrum's dispersion.", "check_against_measurements": {"summary": "Against measurements on dense films and bulk glasses of oxides and oxynitrides, this method's mean error, and its root-mean-square error in a change, were: density 1% low and 5% (45 cases); Young's modulus 18% low and 21% (29 cases); index 1% high and 3% (34 cases); dielectric constant κ 3% low and 37% (76 cases); Tauc gap 13% low and 23% (31 cases, and 1 with no value). Over amorphous materials of all sorts, they were 1% high and 2% for 50 bond lengths, and 1% high and 13% for 53 coordination numbers. No formation energy or thermal conductivity was compared.", "properties": {"density": {"bar": "met", "least_change_taken_as_resolved": "12%"}, "Young's modulus": {"bar": "missed, with an error in a change of 21% (23% among films), against a bar of 11% and 64% for predicting no change", "least_change_taken_as_resolved": "26%"}, "refractive index": {"bar": "missed, with an error in a change of 4.1% among films, against a bar of 3.5% and 19% for predicting no change", "least_change_taken_as_resolved": "7%"}, "dielectric constant κ": {"bar": "missed, with an error in a change of 37% (45% among films), against a bar of 15% and 90% for predicting no change", "least_change_taken_as_resolved": "57%"}, "Tauc gap": {"bar": "missed, with an error in a change of 23%, against a bar of 9% and 39% for predicting no change", "least_change_taken_as_resolved": "26%"}, "mean bond length": {"bar": "missed, with an error in a change of 2.7% among films, against a bar of 2% and 22% for predicting no change", "least_change_taken_as_resolved": "4%"}, "mean coordination number": {"bar": "missed, with an error in a change of 13% (15% among films), against a bar of 10% and 69% for predicting no change", "least_change_taken_as_resolved": "17%"}}}, "atoms_in_the_cell": {"Al": 10, "O": 67, "Si": 26}, "density_g_per_cm3": 2.36, "youngs_modulus_gpa": 70.692, "mean_coordination": 3.972, "mean_bond_length_angstrom": 1.653, "formation_energy_ev_per_atom": -2.99, "static_dielectric_constant": 4.648, "refractive_index": 1.501, "tauc_gap_ev": 6.486, "bulk_modulus_gpa": 45.12, "shear_modulus_gpa": 28.531, "electronic_dielectric_constant": 2.228, "hse06_gap_between_levels_at_gamma_ev": 6.225, "failures": [], "structure_from_the_learned_potential": {"cubic_cell_side_angstrom": 11.35, "positions_angstrom": {"Al": [[5.143, 9.96, 5.638], [4.698, 6.971, 9.134], [1.891, 8.445, 2.946], [6.744, 3.048, 5.415], [9.622, 10.143, 10.01], [9.097, 2.703, 2.651], [2.479, 7.891, 10.224], [2.553, 5.567, 3.698], [3.337, 9.397, 7.655], [3.98, 7.542, 4.88]], "O": [[3.615, 2.637, 0.269], [5.121, 1.596, 2.076], [10.529, 10.268, 5.575], [4.476, 1.782, 6.896], [2.923, 8.778, 0.232], [7.801, 1.82, 6.036], [5.72, 3.598, 10.254], [3.101, 7.241, 3.334], [1.163, 4.796, 10.365], [8.833, 11.069, 7.356], [1.037, 8.859, 4.398], [9.008, 5.725, 6.739], [6.754, 6.918, 6.778], [4.067, 8.618, 6.255], [3.309, 3.706, 9.254], [0.992, 5.074, 3.19], [2.859, 2.115, 4.875], [10.178, 5.359, 0.099], [6.434, 10.951, 3.184], [0.187, 4.855, 5.635], [10.505, 9.398, 8.235], [7.424, 8.552, 2.642], [10.375, 9.499, 0.137], [0.394, 7.255, 6.967], [1.638, 9.543, 7.543], [6.221, 4.194, 6.608], [7.648, 1.913, 3.087], [8.838, 8.478, 6.417], [3.231, 6.23, 10.025], [7.658, 4.712, 0.282], [8.283, 7.303, 0.009], [0.531, 2.653, 4.037], [9.692, 2.011, 1.22], [1.792, 5.261, 7.829], [5.294, 8.816, 4.19], [6.603, 0.835, 8.153], [4.453, 10.703, 7.725], [0.615, 8.065, 1.77], [6.147, 6.314, 2.756], [5.134, 9.373, 1.535], [6.671, 10.677, 5.991], [9.829, 3.942, 3.596], [3.637, 0.019, 0.602], [6.207, 7.39, 9.782], [4.442, 1.374, 9.506], [5.557, 1.815, 4.592], [4.006, 11.141, 5.064], [1.042, 0.192, 4.223], [2.714, 9.892, 2.517], [8.095, 9.385, 9.786], [8.759, 6.21, 2.185], [10.425, 5.03, 8.827], [2.41, 1.595, 2.372], [2.428, 6.186, 5.435], [4.607, 5.949, 7.762], [6.603, 4.134, 4.037], [10.659, 2.943, 10.37], [8.068, 2.389, 10.515], [0.901, 7.912, 9.533], [7.847, 4.558, 8.982], [8.702, 7.041, 8.874], [3.996, 4.671, 3.262], [5.065, 6.074, 5.107], [9.816, 0.461, 10.297], [8.124, 6.841, 4.54], [10.653, 10.129, 2.842], [3.682, 8.404, 9.019]], "Si": [[7.616, 6.98, 3.028], [5.458, 5.167, 3.68], [4.295, 2.835, 10.171], [0.003, 4.191, 4.119], [6.056, 9.409, 2.848], [5.692, 5.684, 6.65], [8.98, 5.542, 8.353], [7.312, 3.792, 10.319], [1.715, 1.6, 3.837], [1.171, 5.883, 6.463], [4.152, 1.329, 5.385], [10.939, 4.519, 10.28], [4.993, 0.813, 8.116], [7.733, 7.832, 9.925], [6.23, 1.196, 3.159], [0.576, 8.464, 8.063], [10.947, 9.233, 1.548], [8.232, 7.019, 6.123], [3.605, 9.854, 1.189], [9.644, 9.796, 6.829], [0.178, 10.194, 4.311], [7.475, 0.453, 6.828], [2.367, 4.993, 9.309], [9.565, 1.891, 10.956], [8.737, 5.888, 0.606], [3.666, 1.451, 1.358]]}}, "structure_relaxed_by_dft": {"cubic_cell_side_angstrom": 11.34, "positions_angstrom": {"Al": [[5.14, 9.95, 5.637], [4.688, 6.959, 9.117], [1.903, 8.439, 2.943], [6.752, 3.051, 5.397], [9.608, 10.127, 9.992], [9.086, 2.705, 2.645], [2.478, 7.877, 10.225], [2.552, 5.562, 3.694], [3.33, 9.388, 7.648], [3.985, 7.54, 4.869]], "O": [[3.601, 2.639, 0.269], [5.092, 1.592, 2.086], [10.522, 10.247, 5.582], [4.464, 1.779, 6.894], [2.931, 8.76, 0.242], [7.805, 1.821, 6.013], [5.712, 3.596, 10.253], [3.107, 7.232, 3.326], [1.173, 4.782, 10.359], [8.829, 11.064, 7.358], [1.048, 8.847, 4.396], [8.992, 5.712, 6.73], [6.74, 6.911, 6.782], [4.059, 8.613, 6.247], [3.311, 3.697, 9.232], [0.988, 5.079, 3.186], [2.854, 2.121, 4.862], [10.177, 5.369, 0.09], [6.427, 10.947, 3.193], [0.184, 4.857, 5.631], [10.489, 9.388, 8.249], [7.436, 8.555, 2.642], [10.33, 9.482, 0.144], [0.386, 7.255, 6.962], [1.63, 9.538, 7.55], [6.213, 4.184, 6.594], [7.632, 1.919, 3.061], [8.829, 8.466, 6.429], [3.234, 6.22, 10.017], [7.66, 4.699, 0.293], [8.257, 7.294, 0.015], [0.518, 2.657, 4.027], [9.69, 2.01, 1.22], [1.789, 5.264, 7.821], [5.297, 8.806, 4.187], [6.601, 0.843, 8.139], [4.455, 10.687, 7.716], [0.627, 8.073, 1.761], [6.148, 6.314, 2.736], [5.151, 9.367, 1.525], [6.67, 10.667, 5.985], [9.806, 3.948, 3.592], [3.619, 0.016, 0.596], [6.196, 7.376, 9.762], [4.443, 1.368, 9.504], [5.555, 1.824, 4.592], [4.014, 11.134, 5.049], [1.036, 0.193, 4.233], [2.75, 9.879, 2.538], [8.077, 9.379, 9.768], [8.771, 6.215, 2.187], [10.43, 5.03, 8.81], [2.383, 1.589, 2.363], [2.429, 6.187, 5.429], [4.584, 5.943, 7.743], [6.611, 4.137, 4.022], [10.638, 2.944, 10.354], [8.05, 2.369, 10.515], [0.9, 7.894, 9.536], [7.847, 4.542, 8.982], [8.697, 7.026, 8.874], [3.994, 4.665, 3.256], [5.069, 6.072, 5.091], [9.817, 0.454, 10.279], [8.104, 6.842, 4.538], [10.641, 10.111, 2.851], [3.67, 8.391, 9.01]], "Si": [[7.617, 6.979, 3.02], [5.46, 5.166, 3.663], [4.289, 2.831, 10.163], [11.333, 4.198, 4.112], [6.062, 9.405, 2.848], [5.679, 5.675, 6.636], [8.976, 5.529, 8.346], [7.307, 3.78, 10.319], [1.701, 1.603, 3.834], [1.168, 5.886, 6.455], [4.146, 1.335, 5.378], [10.935, 4.516, 10.266], [4.991, 0.811, 8.11], [7.72, 7.824, 9.914], [6.216, 1.201, 3.155], [0.57, 8.454, 8.068], [10.921, 9.221, 1.547], [8.217, 7.012, 6.122], [3.617, 9.843, 1.193], [9.633, 9.786, 6.836], [0.181, 10.179, 4.318], [7.477, 0.458, 6.815], [2.37, 4.985, 9.296], [9.557, 1.88, 10.945], [8.734, 5.884, 0.607], [3.644, 1.448, 1.356]]}}, "run_times": ["melt and quench on the learned potential PET-MAD-S 1.6 (with VASP's single points, to correct its pressure) (103 atoms): 8,175 s on 4 vCPUs (AMD EPYC).", "r²SCAN+rVV10 relaxation in VASP, 6 runs (98 to 103 atoms): 189 to 443 s each on 16 vCPUs (AMD EPYC, Intel Xeon).", "r²SCAN response to a field in VASP, 4 runs (98 to 103 atoms): 607 to 1,367 s each on 16 vCPUs (AMD EPYC, Intel Xeon).", "r²SCAN+rVV10 force constants in VASP, 4 runs (98 to 103 atoms): 367 to 532 s each on 16 vCPUs (AMD EPYC, Intel Xeon).", "r²SCAN+rVV10 elastic constants in VASP, 6 runs (98 to 103 atoms): 627 to 1,026 s each on 16 vCPUs (AMD EPYC, Intel Xeon).", "HSE06 levels in VASP, 4 runs (98 to 103 atoms): 103 to 139 s each on 16 vCPUs (AMD EPYC, Intel Xeon).", "r²SCAN optical spectrum in VASP, 4 runs (98 to 103 atoms): 355 to 432 s each on 16 vCPUs (Intel Xeon).", "melt and quench on the learned potential PET-MAD-S 1.6, 5 runs (98 to 103 atoms): 3,078 to 7,150 s each on 4 vCPUs (AMD EPYC, Intel Xeon).", "r²SCAN response to a field in VASP (again, by damped steps, as the Born charges had missed their sum rule), 3 runs (98 to 103 atoms): 985 to 2,773 s each on 16 vCPUs (AMD EPYC, Intel Xeon)."]}